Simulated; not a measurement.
{"formula": "Ti2InN", "space_group": "P6_3/mmc", "property": "plasma frequency and Fermi velocity", "method": {"name": "r²SCAN", "program": "The DFT code and BoltzTraP2 26.3.1", "known_error": "In our tests on 28 metals, its plasma frequencies missed the measured ones by 13% in the median and were mostly too high, most of all in the magnets Fe and FeSn, at 1.7 and 2.6 times the measured."}, "notes": ["BoltzTraP2 interpolated the bands from 2240 irreducible k-points. The sums over the Fermi surface are at 300 K, without spin–orbit coupling. The plasma frequency is Drude's, unscreened. All electrons are taken to have one mean free path λ, which isn't calculated. Correlations that make electrons heavier are left out."], "caution": "Some of these results are doubtful; see the notes after them.", "values": {"plasma_frequency_eV": 3.3, "rms_fermi_velocity_1e5_m_per_s": 3.3, "resistivity_times_mean_free_path_1e-16_ohm_m2": 17.4, "lowest_plasma_frequency_eV": 3.13, "highest_plasma_frequency_eV": 3.38, "resistivity_times_mean_free_path_along_best_axis_1e-16_ohm_m2": 16.2, "resistivity_times_mean_free_path_along_worst_axis_1e-16_ohm_m2": 18.0}, "structure": {"cell": {"a": 3.072, "c": 14.001}, "sites": [["Ti", "4f", "1/3", "2/3", 0.5795], ["In", "2c", "1/3", "2/3", 0.25], ["N", "2a", 0, 0, 0]], "relaxed_in": "r²SCAN", "starting_structure": "a calculated one from the Materials Project"}, "ground_state": {"method": "r²SCAN", "program": "dft", "energy_above_hull_meV_per_atom": 0, "magnetic_order": "none"}, "notes_on_the_results": {"notes": ["The plasma frequency is 3.38 eV in the ab plane and 3.13 along c, with a root mean square of 3.30.", "The resistivity times λ is 18.0 × 10⁻¹⁶ Ω m² in the ab plane and 16.2 along c, with a harmonic mean of 17.4.", "These figures aren't quite converged: between the two densest k-meshes that were used, the lowest, the middle and the highest plasma frequency differ by 0.39, 0.02 and 0.02 eV, and their root mean square by 4%.", "A check of the slopes at some points suggests that the interpolation makes the plasma frequency about 4% too low."]}, "run_times": {"this_property": ["r²SCAN single point with band energies, 2 runs (8 atoms, 507 k-points): 7 s (bands at 81 k-points) and 25 s (bands at 144 k-points) on 4 vCPUs.", "r²SCAN single point with band energies, 7 runs (8 atoms, 507 k-points): from 5 s (bands at 320 k-points) to 59 s (bands at 2,240 k-points) on 16 vCPUs, summing to 1.9 min.", "BoltzTraP2, band interpolation and Boltzmann transport, 5 runs (8 atoms, 8 bands): from 7 s (144 irreducible k-points) to 70 s (2,240 irreducible k-points) on 4 vCPUs (AMD EPYC), summing to 1.9 min.", "Together these used 39 vCPU-minutes."]}}